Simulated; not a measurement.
{"formula": "InZrSe2", "space_group": "C2/m", "property": "relaxed structure and formation energy", "method": {"name": "r²SCAN+rVV10", "program": "dft"}, "notes": ["The hull is built from a list of measured and predicted phases of these elements, in the same method. Most of those were relaxed by a learned potential and then loosely by DFT, which in a few left the potential's cell as it was.", "In our tests the cohesive energies of 22 transition metals missed by 0.4 eV per atom on average, and a compound carries its elements' errors in proportion.", "The states at the Fermi level are averaged over about 0.1 eV.", "The formation energy is relative to fcc In, ω-Zr (lower in r²SCAN+rVV10 than its usual form) and trigonal Se.", "Our list of phases has no other structure of this formula, so none was compared."], "values": {"formation_energy_eV_per_atom": -1.104, "energy_above_hull_meV_per_atom": 74, "cohesive_energy_eV_per_atom": 4.61, "band_gap_eV": 0.0, "states_at_fermi_level_per_eV_per_atom": 0.48, "unenhanced_sommerfeld_coefficient_mJ_per_K2_per_mol_of_atoms": 1.14, "density_g_per_cm3": 5.8, "volume_Å3_per_atom": 26.03, "magnetic_order": "none", "dimensions_of_bonding": 3, "is_polar": false, "nearest_neighbours_Å": {"Zr–Se": 2.69, "In–Se": 3.13}, "neighbours": {"In": "2 Se at 3.13 Å (180° apart) and 6 In (2 at 3.67 and 4 at 3.70 Å)", "Zr": "6 Se at 2.69 Å and 6 Zr (2 at 3.67 and 4 at 3.70 Å) [ZrSe₆ octahedron, angles 86 to 94°]", "Se": "3 Zr at 2.69 Å and 1 In at 3.13 Å"}, "lowest_mixture_of_other_formulas": [{"formula": "ZrSe2", "space_group": "P-3m1", "share_of_atoms": 0.75, "formation_energy_eV_per_atom": -1.57, "structure_is_from": "the Materials Project"}, {"formula": "In", "share_of_atoms": 0.25}], "energy_above_that_mixture_meV_per_atom": 74}, "structure": {"cell": {"a": 6.426, "b": 3.666, "c": 8.87, "beta": 94.7}, "sites": [["In", "2a", 0, 0, 0], ["Zr", "2d", 0, 0.5, 0.5], ["Se", "4i", 0.1893, 0, 0.6859]], "relaxed_in": "r²SCAN+rVV10", "before_relaxation": {"source": "a calculated one from the Alexandria database", "space_group": "C2/m", "cell": {"a": 6.465, "b": 3.697, "c": 8.948, "beta": 95.38}, "sites": [["In", "2a", 0, 0, 0], ["Zr", "2d", 0, 0.5, 0.5], ["Se", "4i", 0.1924, 0, 0.6868]]}}, "notes_on_the_results": {"notes": ["DFT reaches this structure both by itself and after a learned potential has taken the relaxation's first steps. No distortion of lower symmetry was looked for, except any that an order of spins or orbitals brings, so the crystal may be unstable against one.", "Through its 6 Se, Zr shares edges with 6 Zr. That count leaves out In.", "No lower state came from starting with parallel or opposed spins."], "on_the_method": {"known_error": "On compounds with a large volume per atom in our tests, it missed measured formation enthalpies by 0.06 eV per atom and volumes by 1.7% on average. Its competing phases and elements may have used any of our builds. Put on one zero, their energies agreed within 0.13 meV per atom in nine of ten, but about one magnetic run in fifty ended in another state."}}, "run_times": {"relaxation_and_ground_state": ["The learned potential PET-MAD, first guess at the structure, which DFT may not use (4 atoms): 11 s on 4 vCPUs (AMD EPYC).", "r²SCAN+rVV10 single point, 8 runs (4 atoms): from 13 s (320 k-points, light settings) to 21 s (320 k-points, spin-polarised, light settings) on 4 vCPUs (Intel Xeon), summing to 2.2 min.", "r²SCAN+rVV10 single point, 4 runs (8 atoms, spin-polarised, light settings): from 10 s to 13 s (both of those: 160 k-points) on 16 vCPUs (Intel Xeon), summing to 46 s.", "r²SCAN+rVV10 relaxation, 5 runs (4 atoms): from 9 s (360 k-points, 5 steps) to 50 s (2,166 k-points, 6 steps) on 16 vCPUs (Intel Xeon), summing to 2.5 min.", "r²SCAN+rVV10 relaxation, 2 runs (4 atoms, 144 k-points): 17 s (4 steps) and 23 s (6 steps) on 4 vCPUs (Intel Xeon).", "r²SCAN+rVV10 single point with band energies (4 atoms, 432 k-points, bands at 524 k-points): 8 s on 16 vCPUs (Intel Xeon).", "Together these used 66 vCPU-minutes."]}}